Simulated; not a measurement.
{"formula": "Ca11ZnSb9", "space_group": "Iba2", "property": "electric field gradients and quadrupole couplings", "method": {"name": "r²SCAN+rVV10", "program": "dft", "known_error": "In our tests on 74 crystals, 83 quadrupole couplings of various elements lay typically 10% from the measured ones, and within 25% four times in five, though small ones can be far off."}, "notes": ["The gradients are for atoms at rest. Vzz is the tensor's principal value of largest size. A coupling is the size of eQVzz/h, for the isotope's tabulated quadrupole moment Q (Stone, IAEA, INDC(NDS)-0833, 2021). A site's number counts its element's sites in the structure's order.", "Spin–orbit coupling is left out, which can move the gradients at and beside Sb. In our tests it moved some heavy elements' by next to nothing, and Bi's in Bi₂Se₃ by over half."], "caution": "Some of these results are doubtful; see the notes after them.", "structure": {"cell": {"a": 11.77, "b": 12.278, "c": 16.78}, "sites": [["Ca", "4a", 0, 0, 0], ["Ca", "8c", 0.0731, 0.2767, 0.0241], ["Ca", "8c", 0.0905, 0.2709, 0.3451], ["Ca", "8c", 0.1574, 0.1736, 0.6862], ["Ca", "8c", 0.1838, 0.4406, 0.8128], ["Ca", "8c", 0.1844, 0.4454, 0.5562], ["Zn", "4a", 0, 0, 0.2885], ["Sb", "4b", 0, 0.5, 0.4334], ["Sb", "8c", 0.0386, 0.3877, 0.1872], ["Sb", "8c", 0.1287, 0.1179, 0.1817], ["Sb", "8c", 0.1465, 0.1368, 0.8715], ["Sb", "8c", 0.1765, 0.177, 0.5046]], "relaxed_in": "r²SCAN+rVV10", "starting_structure": "a guess, made by putting other elements into another crystal's structure, and relaxing or resizing it with learned potentials"}, "values": {"sites": {"Ca1": {"Vzz_1e21_V_per_m2": -3.95, "asymmetry": 0.04, "isotope": "43Ca", "quadrupole_coupling_size_MHz": 3.9, "highest_NQR_line_MHz": 0.836}, "Ca2": {"Vzz_1e21_V_per_m2": 1.85, "asymmetry": 0.49, "isotope": "43Ca", "quadrupole_coupling_size_MHz": 1.82, "highest_NQR_line_MHz": 0.381}, "Ca3": {"Vzz_1e21_V_per_m2": -2.5, "asymmetry": 0.43, "isotope": "43Ca", "quadrupole_coupling_size_MHz": 2.47, "highest_NQR_line_MHz": 0.52}, "Ca4": {"Vzz_1e21_V_per_m2": -2.95, "asymmetry": 0.14, "isotope": "43Ca", "quadrupole_coupling_size_MHz": 2.91, "highest_NQR_line_MHz": 0.622}, "Ca5": {"Vzz_1e21_V_per_m2": -2.91, "asymmetry": 0.66, "isotope": "43Ca", "quadrupole_coupling_size_MHz": 2.87, "highest_NQR_line_MHz": 0.587}, "Ca6": {"Vzz_1e21_V_per_m2": -2.59, "asymmetry": 0.82, "isotope": "43Ca", "quadrupole_coupling_size_MHz": 2.55, "highest_NQR_line_MHz": 0.507}, "Zn": {"Vzz_1e21_V_per_m2": -1.31, "asymmetry": 0.96, "isotope": "67Zn", "quadrupole_coupling_size_MHz": 3.86, "highest_NQR_line_MHz": 1.03}, "Sb1": {"Vzz_1e21_V_per_m2": 8.9, "asymmetry": 0.03, "Vzz_axis": "at 80° to its shortest bond (to Ca)", "isotope": "121Sb", "quadrupole_coupling_size_MHz": 117, "highest_NQR_line_MHz": 35.1}, "Sb2": {"Vzz_1e21_V_per_m2": 38.5, "asymmetry": 0.52, "Vzz_axis": "towards a neighbouring Sb", "isotope": "121Sb", "quadrupole_coupling_size_MHz": 506, "highest_NQR_line_MHz": 145}, "Sb3": {"Vzz_1e21_V_per_m2": 13.3, "asymmetry": 0.4, "Vzz_axis": "at 51° to its shortest bond (to Zn)", "isotope": "121Sb", "quadrupole_coupling_size_MHz": 175, "highest_NQR_line_MHz": 50.9}, "Sb4": {"Vzz_1e21_V_per_m2": 21.9, "asymmetry": 0.39, "Vzz_axis": "towards a neighbouring Zn", "isotope": "121Sb", "quadrupole_coupling_size_MHz": 287, "highest_NQR_line_MHz": 83.8}, "Sb5": {"Vzz_1e21_V_per_m2": -9.3, "asymmetry": 0.21, "Vzz_axis": "at 48° to its shortest bond (to Ca)", "isotope": "121Sb", "quadrupole_coupling_size_MHz": 122, "highest_NQR_line_MHz": 36.3}}}, "ground_state": {"method": "r²SCAN+rVV10", "program": "dft", "energy_above_hull_meV_per_atom": 0, "magnetic_order": "none"}, "notes_on_the_results": {"notes": ["By Löwdin's projections, Sb2's p orbital along the axis of Vzz holds 0.98 electrons, and the two across it 1.46 each on average; Sb3's p orbital along the axis of Vzz holds 1.30 electrons, and the two across it 1.44 each on average; Sb4's p orbital along the axis of Vzz holds 1.28 electrons, and the two across it 1.45 each on average. These counts move charge from anions to cations, so they compare only between sites with like neighbours, and to about 0.03 electron. In our tests such counts followed large changes of a gradient, but not always those of about 10%.", "At Ca1, Ca2, Ca3, Ca4, Ca5, Ca6 and Zn, a coarser mesh of k-points may change the gradient by up to a quarter, or by 0.04 × 10²¹ V/m² where it is small.", "Where the asymmetry is near 1, Vzz's sign and axis say little.", "The remaining notes are on the crystal's structure and ground state.", "The ground state's Fermi level lies about 0.3 eV below a gap of about 1.2 eV, with 2 holes between them for every 42 atoms."]}, "run_times": {"this_property": ["r²SCAN+rVV10 single point with electric field gradients, 2 runs (42 atoms): 85 s (48 k-points) and 2.2 min (108 k-points) on 16 vCPUs (AMD EPYC).", "r²SCAN+rVV10 single point (42 atoms, 72 k-points): 2.0 min on 16 vCPUs (AMD EPYC).", "Together these used 90 vCPU-minutes."]}}